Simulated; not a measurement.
{"formula": "Rb2HgTeSe", "space_group": "P2_1/m", "property": "Bader charges", "method": {"name": "r²SCAN+rVV10, with Bader's analysis of the density", "program": "our DFT code", "known_error": "In our tests on over 100 crystals, our DFT code's and VASP's mean charges of an element differed by 0.01 e in the median, and by about 0.3 e at most, in perchlorates, where our DFT code's match a calculation with all the electrons."}, "notes": ["A Bader charge is not an oxidation state: in a salt it's usually smaller, and in an alloy it also counts how the atoms share the space.", "Our own script averages the atoms' charges, and gives any maximum of the density on a bond between two like atoms of a non-metal or metalloid to those atoms.", "The values leave out spin–orbit coupling.", "The remaining notes are on the crystal's structure and ground state.", "Without spin–orbit coupling, a narrow gap in r²SCAN+rVV10 of a compound of Sb, Te, Hg or Tl can be too wide as well as too narrow."], "values": {"mean_charges_e": {"Rb": 0.79, "Hg": 0.1, "Te": -0.71, "Se": -0.98}, "mean_basin_volumes_Å3": {"Rb": 31.1, "Hg": 34.1, "Te": 56.5, "Se": 43.7}}, "structure": {"cell": {"a": 8.347, "b": 4.656, "c": 10.636, "beta": 106.53}, "sites": [["Rb", "2e", 0.18, 0.25, 0.4023], ["Rb", "2e", 0.227, 0.25, 0.9651], ["Hg", "2e", 0.5082, 0.25, 0.7379], ["Te", "2e", 0.6939, 0.25, 0.3024], ["Se", "2e", 0.8214, 0.25, 0.8205]], "relaxed_in": "r²SCAN+rVV10", "starting_structure": "a calculated one from the Alexandria database"}, "ground_state": {"method": "r²SCAN+rVV10", "program": "our DFT code", "energy_above_hull_meV_per_atom": 33, "magnetic_order": "none"}, "run_times": {"this_property": ["Our DFT code, r²SCAN+rVV10 single point with Bader charges (10 atoms, 96 k-points): 14 s on 16 vCPUs (Intel Xeon)."]}}